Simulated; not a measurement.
{"formula": "HfZrO4", "space_group": "P-1", "property": "a dopant's or impurity's charge states, levels and formation energy", "of": {"defect": "As on O's site", "site": ["O", "2i", 0.4289, 0.167, 0.3435]}, "series": ["Guests on O's site in HfZrO4 (P-1)", "As on O's site in different crystals"], "results": {"r²SCAN": {"method": {"name": "r²SCAN supercell at one k-point, searched from several starting structures in PBEsol, corrected for its size, and set against HSE06's band edges, with the energies of the states that are stable or nearly so from a larger supercell of 144 atoms", "program": "VASP 6.6.1 for the supercells and the alignment of the band edges, and our DFT code for the host's permittivities, gap in HSE06 and competing phases, with our own scripts for the search, the relaxations and the size correction", "known_error": "As it's run here, 23 levels of single acceptors were 0.20 eV from measured ones on average, or 48% of their mean depth, and mostly too deep. It gave no value for 1 more, which may be the harder ones. The tests of the method as it's run here weren't blind: the calculation, and our rules for which values count, were refined after results on those cases had been seen, though nothing was fitted to them. With earlier builds and no larger supercell, a blind test missed our pass mark on 15 acceptors, whose depths were 0.20 eV from measured ones on average (75% of the mean depth), and mostly too large. Formation energies were checked only for 8 interstitial 3d metals in Si, and were 0.43 eV (16%) from measured ones on average, and mostly too low.", "formation_energies": "They are VASP's, all lowered by 0.13 eV, which is our DFT code's difference from it on single points at a charge of +2, each with its own elements. That is because VASP's PAW files here are lighter. At a charge of +7 the shifted energy still lies about 0.29 eV above our DFT code's."}, "values": {"host_band_gap_in_HSE06_eV": 5.38, "stable_charges": [7, 5, 3, 2, 1, -1], "further_charges_may_be_stable": true, "transition_levels": [{"charges": "+7/+5", "above_valence_band_eV": 0.95, "below_conduction_band_eV": 4.43}, {"charges": "+5/+3", "below_conduction_band_eV": 3.49}, {"charges": "+3/+2", "above_valence_band_eV": 2.69, "below_conduction_band_eV": 2.69}, {"charges": "+2/+1", "above_valence_band_eV": 2.73, "below_conduction_band_eV": 2.65}, {"charges": "+1/-1", "above_valence_band_eV": 3.42, "below_conduction_band_eV": 1.96}], "formation_energy_with_fermi_level_at_valence_band_top_eV": {"+7": -9.74, "+6": -7.88, "+5": -7.85, "+4": -5.77, "+3": -4.07, "+2": -1.38, "+1": 1.35, "0": 4.83, "-1": 8.19, "-2": 13.79, "-3": 18.96}, "formation_energy_with_fermi_level_in_mid_gap_eV": 4.0, "growth_for_these_energies": {"favours_the_defect": "most", "chemical_potentials_from_elements_at_0_K_eV": {"As": 0.0, "O": -4.18}, "in_equilibrium_with": ["solid ZrAs₂ from the Materials Project", "solid ZrO₂ from the Materials Project"]}, "unpaired_electrons": {"+7": 0, "+5": 0, "+3": 0, "+2": 1, "+1": 0, "-1": 0}}, "bader_charges": {"method": "Bader's partition of r²SCAN's density in our DFT code, on VASP's structures and spins, in units of e. They are usually much smaller than formal charges.", "by_the_cell's_charge": {"+7": {"guest": 2.82, "atom_that_it_replaces": -1.33, "nearest_neighbours": [{"element": "O", "count": 6, "mean_charge": -1.3, "in_the_perfect_crystal": -1.35}]}, "+5": {"guest": 1.7, "atom_that_it_replaces": -1.33, "nearest_neighbours": [{"element": "O", "count": 4, "mean_charge": -1.3, "in_the_perfect_crystal": -1.34}]}, "+3": {"guest": 0.67, "atom_that_it_replaces": -1.33, "nearest_neighbours": [{"element": "O", "count": 3, "mean_charge": -1.29, "in_the_perfect_crystal": -1.33}]}, "+2": {"guest": 0.12, "atom_that_it_replaces": -1.33, "nearest_neighbours": [{"element": "O", "count": 2, "mean_charge": -1.28, "in_the_perfect_crystal": -1.33}]}, "+1": {"guest": -0.35, "atom_that_it_replaces": -1.33, "nearest_neighbours": [{"element": "O", "count": 2, "mean_charge": -1.29, "in_the_perfect_crystal": -1.33}]}, "−1": {"guest": -1.27, "atom_that_it_replaces": -1.33, "nearest_neighbours": [{"element": "Hf", "count": 1, "mean_charge": 2.52, "in_the_perfect_crystal": 2.73}, {"element": "Zr", "count": 3, "mean_charge": 2.53, "in_the_perfect_crystal": 2.69}, {"element": "O", "count": 7, "mean_charge": -1.36, "in_the_perfect_crystal": -1.36}]}}}, "second_code": {"method": "Our DFT code repeated the stable states in r²SCAN as single points on VASP's structures and spins, with its own PAW files and its own energies of the elements. It then searched each for a lower electronic state, with the spin free and the atoms held. The structures, the band edges, any change in a larger supercell and any hydrogen-like estimate are taken from the first calculation, so those aren't checked.", "levels_above_valence_band": {"(+7/+5)": {"VASP_eV": 0.95, "dft_eV": 1.0, "difference_as_percent_of_the_gap": 1.0}, "(+5/+3)": {"dft_eV": 1.97, "difference_as_percent_of_the_gap": 1.5}, "(+3/+2)": {"VASP_eV": 2.69, "dft_eV": 2.71, "difference_as_percent_of_the_gap": 0.4}, "(+2/+1)": {"VASP_eV": 2.73, "dft_eV": 2.74, "difference_as_percent_of_the_gap": 0.1}, "(+1/−1)": {"VASP_eV": 3.42, "dft_eV": 3.43, "difference_as_percent_of_the_gap": 0.2}}, "formation_energy_from_the_elements_in_mid_gap": {"VASP_eV": 8.3, "dft_eV": 8.18, "difference_as_percent": -1.5}, "search_by_charge": {"+7": "It found no state more than 0.05 eV lower.", "+5": "It found no state more than 0.05 eV lower.", "+3": "It found no state more than 0.05 eV lower.", "+2": "It found no state more than 0.05 eV lower.", "+1": "It found no state more than 0.05 eV lower.", "−1": "It found no state more than 0.05 eV lower."}}, "g0w0": {"method": "Our DFT code ran G₀W₀ from r²SCAN, without spin–orbit coupling, on the host's own cell, with a k-mesh of 3×3×3, and on the defect's closed shells, with the supercell's 72 sites and one k-point. A closed shell's quasiparticle gives the level with the atoms held, and our own code corrects that for the cell's size, taking its charge as a point. VASP's energy of the relaxation that follows is added where an electron leaves, and subtracted where one arrives. A level that takes several electrons at once is the mean of its steps. These levels weren't converged in the cell's size or checked against measurements, and a d or f level can depend strongly on the functional from which G₀W₀ starts.", "host's_gap_eV": 5.74, "levels": {"(+5/+3)": {"r²SCAN's_level_as_percent_of_HSE06's_gap": 35, "G₀W₀'s_level_above_its_valence_band_eV": 1.98, "as_percent_of_its_gap": 35, "steps": [{"from_charge": 5, "to_charge": 4, "G₀W₀'s_level_with_the_atoms_held_eV": 4.04, "change_in_a_larger_supercell_eV": 0.05}, {"from_charge": 3, "to_charge": 4, "G₀W₀'s_level_with_the_atoms_held_eV": 0.83, "change_in_a_larger_supercell_eV": -0.07}]}, "(+3/+2)": {"r²SCAN's_level_as_percent_of_HSE06's_gap": 50, "G₀W₀'s_level_above_its_valence_band_eV": 2.88, "as_percent_of_its_gap": 50, "steps": [{"from_charge": 3, "to_charge": 2, "G₀W₀'s_level_with_the_atoms_held_eV": 4.36, "change_in_a_larger_supercell_eV": -0.09}]}, "(+2/+1)": {"r²SCAN's_level_as_percent_of_HSE06's_gap": 51, "G₀W₀'s_level_above_its_valence_band_eV": 2.8, "as_percent_of_its_gap": 49, "steps": [{"from_charge": 1, "to_charge": 2, "G₀W₀'s_level_with_the_atoms_held_eV": 1.66, "r²SCAN's_relaxation_energy_eV": 1.21, "change_in_a_larger_supercell_eV": -0.07}]}, "(+1/−1)": {"r²SCAN's_level_as_percent_of_HSE06's_gap": 64, "G₀W₀'s_level_above_its_valence_band_eV": 3.6, "as_percent_of_its_gap": 63, "steps": [{"from_charge": 1, "to_charge": 0, "G₀W₀'s_level_with_the_atoms_held_eV": 5.21, "r²SCAN's_relaxation_energy_eV": 1.45, "change_in_a_larger_supercell_eV": -0.04}, {"from_charge": -1, "to_charge": 0, "G₀W₀'s_level_with_the_atoms_held_eV": 2.53, "r²SCAN's_relaxation_energy_eV": 0.96}]}}}}, "HSE06": {"method": {"name": "HSE06 supercell at one k-point, with the atoms relaxed from where r²SCAN left them after a search in PBEsol, and corrected for its size, with r²SCAN's changes of energy in a larger supercell of 144 atoms", "program": "Our DFT code, after the semilocal runs in VASP 6.6.1, with our own scripts for the search, the relaxations and the size correction", "known_error": "As it's run here, 22 levels of single acceptors were 0.12 eV from measured ones on average, or 29% of their mean depth. It gave no value for 2 more, which may be the harder ones. The tests of the method as it's run here weren't blind: the calculation, and our rules for which values count, were refined after results on those cases had been seen, though nothing was fitted to them."}, "values": {"host_band_gap_eV": 5.45, "stable_charges": [7, 5, 3, 1, -1], "further_charges_may_be_stable": true, "transition_levels": [{"charges": "+7/+5", "above_valence_band_eV": 1.17, "below_conduction_band_eV": 4.28}, {"charges": "+5/+3", "above_valence_band_eV": 2.04, "below_conduction_band_eV": 3.4}, {"charges": "+3/+1", "above_valence_band_eV": 2.81, "below_conduction_band_eV": 2.64}, {"charges": "+1/-1", "above_valence_band_eV": 3.55, "below_conduction_band_eV": 1.9}]}}, "DD-RSH-CAM": {"method": {"name": "DD-RSH-CAM supercell at one k-point, with the atoms relaxed from where r²SCAN left them after a search in PBEsol, and corrected for its size, with r²SCAN's changes of energy in a larger supercell of 144 atoms", "program": "Our DFT code, after the semilocal runs in VASP 6.6.1, with our own scripts for the search, the relaxations and the size correction", "known_error": "As it's run here, 20 levels of single acceptors were 0.53 eV from measured ones on average, or 122% of their mean depth, and mostly too deep. We count that as a miss. It gave no value for 4 more, which may be the harder ones. The tests of the method as it's run here weren't blind: the calculation, and our rules for which values count, were refined after results on those cases had been seen, though nothing was fitted to them."}, "values": {"host_band_gap_eV": 6.53, "stable_charges": [7, 5, 3, 1, -1, -3], "further_charges_may_be_stable": true, "transition_levels": [{"charges": "+7/+5", "above_valence_band_eV": 2.04, "below_conduction_band_eV": 4.49}, {"charges": "+5/+3", "above_valence_band_eV": 2.78, "below_conduction_band_eV": 3.74}, {"charges": "+3/+1", "above_valence_band_eV": 3.55, "below_conduction_band_eV": 2.98}, {"charges": "+1/-1", "above_valence_band_eV": 4.26, "below_conduction_band_eV": 2.26}, {"charges": "-1/-3", "above_valence_band_eV": 6.18, "below_conduction_band_eV": 0.35}]}}}, "formation_energy_from_the_elements_in_mid_gap": {"about": "The guest comes from its element at 0 K, and any atom that it replaces returns to its own, so no compound limits their chemical potentials. The Fermi level is in the middle of HSE06's gap, and each method has its own lowest charge there. The elements have r²SCAN's structures and magnetic orders in each method, but for weak moments and moves worth under 0.05 eV, and any change that r²SCAN found in a larger supercell is added in each. Unless it's noted otherwise, the r²SCAN and rev-vdW-DF2 values are VASP's, shifted by our DFT code's difference from it on single points in r²SCAN. The HSE06 value comes from the same code and supercells as its levels, with no dispersion forces. The rev-vdW-DF2 value comes from single points in VASP on r²SCAN's structures and spins, at each charge within 0.5 eV of the lowest in r²SCAN. HSE06's and rev-vdW-DF2's formation energies haven't been checked against measurements. The charge in mid-gap is +2 in r²SCAN, +3 in HSE06, +1 in rev-vdW-DF2.", "r²SCAN": {"program": "VASP, shifted towards our DFT code", "charge": 2, "energy_eV": 8.18}, "HSE06": {"program": "our DFT code", "charge": 3, "energy_eV": 7.84, "by_charge_with_fermi_level_at_valence_band_top_eV": {"+7": -6.76, "+5": -4.42, "+3": -0.33, "+1": 5.3, "−1": 12.39}}, "rev-vdW-DF2": {"program": "VASP, shifted towards our DFT code", "charge": 1, "energy_eV": 7.92}, "agreement": {"on_the_sign": "they agree", "spread_eV": 0.34, "spread_as_percent_of_the_mean_size": 4}}, "explaining_quantities": {"about": "These are for the first supercell, and the charges that came out stable, except those whose energy is only an estimate. Each functional relaxes from the last one's structure, and stops once it's predicted to gain under 8 meV more (16 in r²SCAN, after its first step), so distances may be a few hundredths of an Å off its own minimum, or still the last one's. One k-point can split bonds that should be equal, by as much as 6% for a soft centre in a narrow gap, and so a splitting of that size doesn't show a real distortion. A guest's move off its site may be false too. Orbitals are Kohn–Sham ones at the supercell's one k-point, which misses the band edges, and count from that functional's own valence-band top with no correction for the cell's charge, so they aren't transition levels. The nearest atoms needn't all be bonded.", "host_band_edges_on_r²SCAN's_structure_with_the_mean_potentials_aligned": {"r²SCAN": {"valence_band_top_eV": 0.0, "conduction_band_bottom_eV": 4.29}, "HSE06": {"valence_band_top_eV": -0.7, "conduction_band_bottom_eV": 4.68}}, "host_static_permittivity_in_r²SCAN_principal_values": [15.5, 19.6, 21.4], "r²SCAN": {"moments_and_shares": "within VASP's atomic spheres", "nearest_atoms_of_the_replaced_atom_Å": {"Hf": [2.04], "Zr": [2.07, 2.15], "O": [2.54]}, "by_charge": {"+7": {"nearest_atoms_Å": {"O": [1.8, 1.87, 1.9, 1.96]}, "guest_off_its_site_Å": 2.57, "largest_move_of_a_host_atom_Å": 1.73, "the_cell's_moment_μB": 0, "highest_filled_orbital": {"eV": -0.16, "percent_on_the_guest": 0}, "lowest_empty_orbital": {"eV": 3.93, "percent_on_the_guest": 26}}, "+5": {"nearest_atoms_Å": {"O": [2.02]}, "guest_off_its_site_Å": 2.07, "largest_move_of_a_host_atom_Å": 2.83, "the_cell's_moment_μB": 0, "highest_filled_orbital": {"eV": -0.14, "percent_on_the_guest": 2}, "lowest_empty_orbital": {"eV": 3.61, "percent_on_the_guest": 18}}, "+3": {"nearest_atoms_Å": {"O": [1.98, 2.09], "Zr": [2.55]}, "guest_off_its_site_Å": 1.87, "largest_move_of_a_host_atom_Å": 2.97, "the_cell's_moment_μB": 0, "highest_filled_orbital": {"eV": 1.31, "percent_on_the_guest": 36}, "lowest_empty_orbital": {"eV": 3.55, "percent_on_the_guest": 20}}, "+2": {"nearest_atoms_Å": {"O": [1.98, 2.16, 2.58], "Zr": [2.55]}, "guest_off_its_site_Å": 1.95, "largest_move_of_a_host_atom_Å": 2.87, "the_cell's_moment_μB": 1, "moment_on_the_guest_μB": 0.3, "highest_filled_orbital": {"eV": 1.56, "percent_on_the_guest": 36}, "lowest_empty_orbital": {"eV": 2.73, "percent_on_the_guest": 37}}, "+1": {"nearest_atoms_Å": {"O": [2.0, 2.42], "Zr": [2.49], "Hf": [2.6]}, "guest_off_its_site_Å": 1.35, "largest_move_of_a_host_atom_Å": 0.33, "the_cell's_moment_μB": 0, "highest_filled_orbital": {"eV": 1.66, "percent_on_the_guest": 36}, "lowest_empty_orbital": {"eV": 3.99, "percent_on_the_guest": 17}}, "-1": {"nearest_atoms_Å": {"Zr": [2.44, 2.64, 2.83, 3.02], "Hf": [2.45], "O": [2.74, 2.8, 2.82, 2.82, 2.87, 2.92, 2.97]}, "guest_off_its_site_Å": 0.92, "largest_move_of_a_host_atom_Å": 0.49, "the_cell's_moment_μB": 0, "highest_filled_orbital": {"eV": 2.08, "percent_on_the_guest": 38}, "lowest_empty_orbital": {"eV": 4.42, "percent_on_the_guest": 1}}}}, "HSE06": {"moments_and_shares": "Hirshfeld's and Voronoi's, in our DFT code", "nearest_atoms_of_the_replaced_atom_Å": {"Hf": [2.05], "Zr": [2.06, 2.14], "O": [2.53]}, "by_charge": {"+7": {"nearest_atoms_Å": {"O": [1.86, 1.87, 1.94]}, "guest_off_its_site_Å": 2.58, "largest_move_of_a_host_atom_Å": 1.71, "the_cell's_moment_μB": 0, "highest_filled_orbital": {"eV": -0.16, "percent_on_the_guest": 0}, "lowest_empty_orbital": {"eV": 5.32, "percent_on_the_guest": 14}}, "+5": {"nearest_atoms_Å": {"O": [1.88, 1.99]}, "guest_off_its_site_Å": 2.08, "largest_move_of_a_host_atom_Å": 2.8, "the_cell's_moment_μB": 0, "highest_filled_orbital": {"eV": 0.11, "percent_on_the_guest": 23}, "lowest_empty_orbital": {"eV": 4.79, "percent_on_the_guest": 20}}, "+3": {"nearest_atoms_Å": {"O": [1.95, 2.11], "Zr": [2.56]}, "guest_off_its_site_Å": 1.87, "largest_move_of_a_host_atom_Å": 2.95, "the_cell's_moment_μB": 0, "highest_filled_orbital": {"eV": 1.66, "percent_on_the_guest": 42}, "lowest_empty_orbital": {"eV": 4.71, "percent_on_the_guest": 23}}, "+1": {"nearest_atoms_Å": {"O": [1.98, 2.43], "Zr": [2.51, 2.59]}, "guest_off_its_site_Å": 1.38, "largest_move_of_a_host_atom_Å": 0.34, "the_cell's_moment_μB": 0, "highest_filled_orbital": {"eV": 2.06, "percent_on_the_guest": 42}, "lowest_empty_orbital": {"eV": 5.21, "percent_on_the_guest": 20}}, "-1": {"nearest_atoms_Å": {"Zr": [2.44, 2.64, 2.82, 3.02], "Hf": [2.46], "O": [2.73, 2.8, 2.81, 2.82, 2.86, 2.91, 2.95]}, "guest_off_its_site_Å": 0.95, "largest_move_of_a_host_atom_Å": 0.49, "the_cell's_moment_μB": 0, "highest_filled_orbital": {"eV": 2.51, "percent_on_the_guest": 46}, "lowest_empty_orbital": {"eV": 5.57, "percent_on_the_guest": 2}}}}, "DD-RSH-CAM": {"moments_and_shares": "Hirshfeld's and Voronoi's, in our DFT code", "nearest_atoms_of_the_replaced_atom_Å": {"Hf": [2.05], "Zr": [2.06, 2.13], "O": [2.52]}, "by_charge": {"+7": {"nearest_atoms_Å": {"O": [1.83, 1.86, 1.91]}, "guest_off_its_site_Å": 2.61, "largest_move_of_a_host_atom_Å": 1.66, "the_cell's_moment_μB": 0, "highest_filled_orbital": {"eV": -0.16, "percent_on_the_guest": 0}, "lowest_empty_orbital": {"eV": 6.48, "percent_on_the_guest": 6}}, "+5": {"nearest_atoms_Å": {"O": [1.79, 1.95]}, "guest_off_its_site_Å": 2.09, "largest_move_of_a_host_atom_Å": 2.77, "the_cell's_moment_μB": 0, "highest_filled_orbital": {"eV": 0.36, "percent_on_the_guest": 26}, "lowest_empty_orbital": {"eV": 5.82, "percent_on_the_guest": 19}}, "+3": {"nearest_atoms_Å": {"O": [1.91, 2.16], "Zr": [2.57]}, "guest_off_its_site_Å": 1.87, "largest_move_of_a_host_atom_Å": 2.92, "the_cell's_moment_μB": 0, "highest_filled_orbital": {"eV": 1.99, "percent_on_the_guest": 43}, "lowest_empty_orbital": {"eV": 5.79, "percent_on_the_guest": 22}}, "+1": {"nearest_atoms_Å": {"O": [1.93, 2.45], "Zr": [2.52, 2.58]}, "guest_off_its_site_Å": 1.43, "largest_move_of_a_host_atom_Å": 0.35, "the_cell's_moment_μB": 0, "highest_filled_orbital": {"eV": 2.39, "percent_on_the_guest": 44}, "lowest_empty_orbital": {"eV": 6.32, "percent_on_the_guest": 17}}, "-1": {"nearest_atoms_Å": {"Hf": [2.47], "Zr": [2.47, 2.66, 2.8, 3.02], "O": [2.73, 2.79, 2.8, 2.82, 2.86, 2.9, 2.95]}, "guest_off_its_site_Å": 1.0, "largest_move_of_a_host_atom_Å": 0.52, "the_cell's_moment_μB": 0, "highest_filled_orbital": {"eV": 2.89, "percent_on_the_guest": 48}, "lowest_empty_orbital": {"eV": 6.62, "percent_on_the_guest": 2}}, "-3": {"nearest_atoms_Å": {"Hf": [2.47, 2.7, 3.02], "Zr": [2.58, 2.79, 3.03], "O": [2.66, 2.72, 2.75, 2.8, 2.91]}, "guest_off_its_site_Å": 1.35, "largest_move_of_a_host_atom_Å": 0.88, "the_cell's_moment_μB": 0, "highest_filled_orbital": {"eV": 4.83, "percent_on_the_guest": 7}, "lowest_empty_orbital": {"eV": 6.71, "percent_on_the_guest": 2}}}}}, "structure": {"host": {"relaxed_in": "r²SCAN", "relaxed_by": "our DFT code", "cell": {"a": 5.133, "b": 5.204, "c": 5.312, "alpha": 89.89, "beta": 80.57, "gamma": 89.85}, "sites": [["Hf", "2i", 0.2229, 0.4587, 0.2084], ["Zr", "2i", 0.2246, 0.0427, 0.7095], ["O", "2i", 0.0505, 0.7554, 0.9784], ["O", "2i", 0.052, 0.7403, 0.4782], ["O", "2i", 0.4289, 0.167, 0.3435], ["O", "2i", 0.4318, 0.3345, 0.8447]], "starting_structure": "an ordered model of a disordered alloy, made by putting other elements into a structure from the Materials Project or the Crystallography Open Database and relaxing it with the learned potential PET-OMat"}, "defect_in_r²SCAN": {"supercell_vectors_Å": [[-6.006, 5.199, -5.218], [-6.042, -5.209, -5.214], [-3.35, 0.023, 10.493]], "the_16_nearest_atoms_from_the_guest_by_charge_Å": {"+7": [["O", -0.81, -1.19, -1.03], ["O", -0.76, -0.4, 1.55], ["O", -1.2, 1.32, -0.22], ["O", 0.83, 0.73, -1.52], ["O", 1.31, 1.08, 0.84], ["O", 1.4, -1.33, 0.37], ["Zr", 1.15, -0.47, 2.43], ["Hf", 0.51, 2.7, -0.54], ["Zr", -2.77, -0.15, -0.99], ["Zr", 2.8, -0.15, -1.01], ["Hf", 0.48, -2.96, -0.71], ["O", 1.46, -1.78, -2.21], ["Zr", -0.01, -0.58, -3.2], ["O", -1.75, 0.51, -2.76], ["O", -0.4, 3.2, 1.33], ["Hf", -2.15, 2.24, 1.61]], "+5": [["O", -0.31, 1.62, -0.74], ["O", -1.71, -0.71, 0.01], ["O", 0.11, -0.63, -1.77], ["O", -0.02, 1.11, 1.69], ["Zr", 2.06, 0.12, 1.64], ["Zr", -1.9, 0.54, -1.86], ["O", 2.43, 1.51, 0.07], ["O", 2.73, -1.09, -0.11], ["Hf", 1.44, -2.3, -1.3], ["Hf", -1.26, 2.73, 1.06], ["O", -0.31, -3.1, -0.68], ["O", -2.76, 1.6, -0.04], ["Hf", -1.34, -2.67, 1.15], ["O", -1.8, -1.14, 2.49], ["O", 0.95, -0.75, 3.13], ["Hf", 1.41, 3.05, -1.16]], "+3": [["O", -0.19, 1.64, -0.91], ["O", 0.16, 1.13, 1.62], ["O", 0.13, -0.77, -1.93], ["Zr", 2.11, 0.01, 1.44], ["Zr", -1.8, 0.25, -1.83], ["O", -2.45, -1.28, -0.4], ["O", 2.53, 1.44, -0.08], ["Hf", -1.21, 2.6, 0.9], ["O", -2.72, 1.42, -0.15], ["O", 2.81, -1.22, -0.27], ["O", -1.78, -1.22, 2.21], ["Hf", 1.45, -2.36, -1.43], ["O", 0.98, -0.91, 2.94], ["Hf", -1.39, -2.78, 0.9], ["O", -0.32, -3.22, -0.87], ["Hf", 1.43, 2.96, -1.31]], "+2": [["O", 0.23, 1.36, 1.43], ["O", 0.22, -0.5, -2.09], ["Zr", 2.19, 0.33, 1.27], ["O", -2.36, -0.91, -0.53], ["Zr", -1.6, 0.68, -1.92], ["O", -0.37, 2.34, -1.28], ["Hf", -1.26, -2.45, 0.75], ["O", -1.71, -0.92, 2.11], ["Hf", 1.53, -2.04, -1.56], ["O", 2.92, -0.88, -0.42], ["O", -0.25, -2.93, -1.05], ["O", 2.57, 1.77, -0.25], ["O", 1.11, -0.52, 2.89], ["Hf", -1.09, 2.89, 0.67], ["O", -2.68, 1.74, -0.27], ["Zr", -0.61, 0.63, 3.36]], "+1": [["O", -0.26, 1.48, -1.33], ["O", 0.83, -2.25, 0.37], ["Zr", 2.23, -0.57, 0.94], ["Hf", -1.18, 2.26, 0.51], ["Zr", -1.51, -0.2, -2.12], ["O", 0.24, -1.33, -2.46], ["O", -2.21, -1.69, -0.71], ["O", 2.69, 0.98, -0.47], ["O", -2.71, 1.03, -0.51], ["O", -1.59, -1.63, 1.9], ["O", 0.72, 3.05, 0.32], ["O", -2.04, 1.1, 2.15], ["O", 1.21, -1.06, 2.77], ["Zr", -0.58, -0.13, 3.19], ["Hf", -1.0, -3.16, 0.52], ["Hf", 1.53, 2.51, -1.65]], "-1": [["Zr", 2.32, -0.64, 0.38], ["Hf", -0.96, 2.25, -0.11], ["Zr", -0.36, -0.17, 2.61], ["O", 1.2, -2.46, -0.19], ["O", -1.98, 1.07, 1.66], ["O", -1.52, -1.85, 1.5], ["O", -0.25, 1.7, -2.24], ["Zr", -1.19, -0.11, -2.56], ["O", -1.98, -1.67, -1.25], ["O", -2.53, 1.02, -1.04], ["O", 1.44, -1.14, 2.33], ["Zr", -2.94, -0.55, 0.42], ["O", 2.79, 0.91, -1.04], ["O", 0.55, -1.23, -2.87], ["O", 0.9, 3.07, -0.31], ["Hf", -0.74, -3.14, -0.02]]}}}, "notes": {"on all the methods": ["Charges from +7 to −3 were calculated, in a supercell of 72 atoms whose images lie 9.5 Å apart. There, at one mean-value k-point, away from Γ, VASP relaxed 356 defect structures with PBEsol, and then, with r²SCAN, the best at each charge that the defect held. A relaxation stops, often at its first step in the second functional, once it is predicted to gain under 4 meV more in the first or 8 meV in the second (16 after its first step), and that gain is counted. One that runs out of steps may have up to 50 meV left. The size correction (after Kumagai and Oba) uses a static permittivity of 16 to 21 by axis. Of the structures in PBEsol, 96 began from random distortions on the reported site, at charges of +7, +5, +4, +3, +2, +1, 0, −1, −2 and −3, and 33 of these came to no usable end. Where PBEsol left other forms near the best there, the lowest few were relaxed in r²SCAN too. Last, 16 in PBEsol began from the best structure of a nearby charge, which led to a lower state at a charge of +5, +4, +3 and +2. That stage, with its finds carried to nearby charges, lowered the first supercell's own state by 0.56 eV at +7, 0.26 eV at +6, 0.37 eV at +5, 0.50 eV at +4, 0.19 eV at +3 and 0.24 eV at +2. Since the first supercell's size can decide between close structures, three more of them, at charges of +5 and +3, were relaxed in r²SCAN in a larger one too. No clearly lower state came of that. Each of three sites of O had its own search through the charges. The numbers here are for the site O3, on which the defect costs least in r²SCAN, to within 0.05 eV, at a charge of +1. Of the four sites that O has, only three were calculated.", "The levels on the other sites are only for information, and are from r²SCAN's energies in the first supercell, counted from HSE06's valence-band top. On O1 it costs 0.21 eV more in mid-gap, and has (+7/+5) at 1.43 eV; (+5/+3) at 1.66 eV; (+3/−1) at 3.29 eV.", "Only the nearest neighbours are listed, so longer bonds may be left out.", "An element's sites are numbered in the order in which the structure lists them.", "Every value leaves out spin–orbit coupling, which in r²SCAN hardly changes the host's gap.", "The host was relaxed with its symmetry kept. On a coarser k-mesh that both codes took, VASP's gap with the supercell's PAW files differs from our DFT code's in HSE06 by −0.027 eV (−0.5%), and in DD-RSH-CAM by −0.047 eV (−0.7%). The conduction-band bottom is set by our DFT code's gap, so depths below it from VASP's cells would change by as much against VASP's own.", "DD-RSH-CAM's share of exact exchange comes from the electronic permittivity in r²SCAN, and wasn't made self-consistent. Fitted to the screening in the random-phase approximation on r²SCAN's bands, its inverse range is 1.49 Å⁻¹.", "The search can still miss a lower structure. In 91 settled defects of a random sample, twelve further random starting structures at each charge that they held lowered the least energy at some Fermi level by over 0.1 eV in 11, in r²SCAN's first supercell. The median of those falls was 0.4 eV (17% of the gap), and the largest 1.9 eV. Counting unstable charges too, 27 of 424 states fell by over 0.1 eV. This record's values include no such further random structures.", "At a charge of +6, +5, +3 and +2, the search's last stage replaced its earlier state, for a gain of under 0.5 eV. That earlier state could still be the lower in a larger supercell or a hybrid.", "To scale any error here, 0.1 eV is 1.9% of this crystal's gap in HSE06. The tests and other runs of ours that the methods' notes cite mostly used earlier builds of the programs."], "on r²SCAN": ["Aligned by the mean electrostatic potential, HSE06's valence-band top lies 0.70 eV below r²SCAN's, and its conduction-band bottom 0.39 eV above r²SCAN's, whose gap is 4.29 eV with the supercell's settings. Unless it is said below, a deep level stays put while those edges move, so its depth changes by that edge's shift.", "With r²SCAN, VASP also relaxed the states that are stable or nearly so in a larger supercell, of 144 atoms whose images lie 12.4 Å apart, and corrected them likewise. That changed their energies by +0.41 eV at +7, +0.44 eV at +6, +0.22 eV at +5, +0.27 eV at +4, +0.20 eV at +3, +0.11 eV at +2, +0.05 eV at +1, 0.00 eV at 0, +0.01 eV at −1, +0.29 eV at −2 and +0.23 eV at −3. The results include those changes, while the structures and the relaxation that follows a capture are the first cell's. Any other charge takes the change of the nearest one that was repeated. Counting from the valence-band top, the first cell alone gave (+7/+5) at 1.04 eV; (+5/+3) at 1.90 eV; (+3/+2) at 2.77 eV; (+2/+1) at 2.80 eV; (+1/−1) at 3.44 eV; (−1/−3) at 5.27 eV. A still larger cell might move the formation energy by up to as much again, either way.", "The level (+7/+5) takes more than one electron at once (negative U), and there the charge +6 lies 0.92 eV higher. The level (+5/+3) takes more than one electron at once (negative U), and there the charge +4 lies 0.19 eV higher. The level (+1/−1) takes more than one electron at once, but there the charge 0 lies 0.07 eV higher, so near that a negative U isn't shown.", "At a charge of −1, it has 3 Zr at 2.44 to 2.83 Å, 1 Hf at 2.45 Å and 7 O at 2.74 to 2.97 Å, where O had 1 Hf at 2.04 Å, 2 Zr at 2.06 to 2.15 Å and 5 O at 2.54 to 2.96 Å, and lies 0.9 Å off the site. At a charge of +1, it has 2 O at 2.00 to 2.42 Å, where O had 1 Hf at 2.04 Å and 2 Zr at 2.06 to 2.15 Å (of which 1 Hf is now 2.60 Å away and 2 Zr are now 2.49 to 3.24 Å away), and lies 1.4 Å off the site. At a charge of +2, with one unpaired electron and 43% of the atoms' spin on one As, it has 2 O at 1.98 to 2.16 Å, where O had 1 Hf at 2.04 Å and 2 Zr at 2.06 to 2.15 Å (of which 1 Hf is now 3.16 Å away and 2 Zr are now 2.55 to 3.47 Å away), and lies 1.9 Å off the site, and one O atom has moved 2.9 Å towards the defect's site.", "At a charge of −3 it or the atoms near it can rearrange, but the best such structure that was found misses being stable by 0.01 eV where it comes nearest: it has 2 Hf at 2.45 to 2.71 Å, 2 Zr at 2.57 to 2.78 Å and 5 O at 2.65 to 2.94 Å, where O had 1 Hf at 2.04 Å, 2 Zr at 2.06 to 2.15 Å and 2 O at 2.82 Å, and lies 1.4 Å off the site, and one O atom has moved 0.9 Å away from the defect's site.", "The atoms then move, by 2.5 amu^½ Å in mass-weighted distance, and give 0.96 eV to phonons, so the emission peaks at 2.40 eV. Of that relaxation, 0.31 eV is the correction for the cell's size, mostly for the ions' polarisation beyond it. The motion and its forces are only those within the cell. By the forces that set off that motion, the phonons' mean energy is 55 meV, and so the Huang–Rhys factor is 18. That makes the band 0.54 eV wide at half its height in the cold, and 0.61 eV at 300 K. The two states' parabolas cross 1.5 eV up, which is the classical barrier to capture without light. Any error in HSE06's gap passes into these energies. That isn't among the levels above, since the state at a charge of 0 misses being stable by 0.07 eV where it comes nearest. In that state, with one unpaired electron and 43% of the atoms' spin on one As, it has 3 Zr at 2.46 to 2.80 Å, 1 Hf at 2.49 Å and 6 O at 2.59 to 2.95 Å, where O had 1 Hf at 2.04 Å, 2 Zr at 2.06 to 2.15 Å and 3 O at 2.54 to 2.96 Å, and lies 1.0 Å off the site. Stiff modes rule the phonons' mean energy, so the Huang–Rhys factor is a lower bound. The hole is taken from its band's edge, though by this method it first traps itself in this crystal, by 0.35 eV, which would lower the zero-phonon line by as much. In our tests of an earlier version of this method in GaN, emission peaks were 0.15 to 0.9 eV too low, or 4 to 26% of its gap.", "At a charge of +7 the correction for the cell's size is 5.2 eV. It takes the charge as a point, and hasn't been tested here at so high a charge, so what rests on that state is less sure than usual.", "O₂ is taken as no richer than at 1000 K and 1 bar, and all else is at 0 K. With the Fermi level less than 1.57 eV above the valence-band top its energy is below zero, so it would form until it had pushed the Fermi level back.", "The size correction reaches 5.2 eV in the first supercell, so the energy at a charge of +7, +6, +5 and +4 is less sure. The charge +2 is stable by only 0.02 eV, which is within this method's error, so it may not be stable at all. Its structure at a charge of +7 isn't described here, and may differ by bonds that are broken or made. HSE06 often makes so wide a gap too narrow, by a few tenths of an eV or, in the widest, by over 2 eV, so levels may lie further from one edge or both than is given, and one just inside the true gap may be missed. The edges' error also passes into the formation energies of charged states, and of those with a shallow or localised carrier.", "The chemical potentials rest on energies at 0 K in r²SCAN, by our DFT code, of the elements, the host and any competing phases, each relaxed within its symmetry and searched for lower magnetic states in small cells. Those phases were picked from lists of known and predicted crystals by earlier calculations and learned potentials' estimates, so one may have been missed. Unmeasured cells that seem to be only the host with a little of the guest weren't counted.", "The formation energy depends only on the difference between the two chemical potentials, and other pairs may give the same.", "At a charge of +5 it has moved so far that it is really an interstitial beside a vacancy."], "on HSE06": ["Our DFT code then relaxed the perfect cell and eleven of the defect's structures in HSE06, on the same lattice. The perfect cell's atoms moved by up to 0.02 Å, which gained 0.10 eV, and the defect's structures were given the same moves beforehand. The valence-band top and the gap of 5.45 eV are HSE06's by our DFT code for the crystal's own cell, whose atoms were relaxed likewise, but on a k-mesh and with its symmetry kept. That widened the gap by 0.07 eV.", "At each structure's end our DFT code searched for a lower electronic state, with the net spin free. The atoms were held in that search, so it can miss a state that is lower only once they have moved. For the states that count it found none more than 0.03 eV lower.", "With r²SCAN, VASP also relaxed the states that are stable or nearly so in a larger supercell, of 144 atoms whose images lie 12.4 Å apart, and corrected them likewise. That changed their energies by +0.41 eV at +7, +0.44 eV at +6, +0.22 eV at +5, +0.27 eV at +4, +0.20 eV at +3, +0.11 eV at +2, +0.05 eV at +1, 0.00 eV at 0, +0.01 eV at −1, +0.29 eV at −2 and +0.23 eV at −3. HSE06 wasn't run in that cell, and its energies at those charges are given the same changes. Any other charge takes the change of the nearest one that was repeated.", "As the Fermi level rises through the gap, the defect's charge goes from +7 to +5, then +3, then +1, then −1. (+7/+5) lies 1.17 eV above the valence-band top and 4.28 eV below the conduction-band bottom. It takes more than one electron at once (negative U), and there the charge +6 lies 1.08 eV higher. (+5/+3) lies 2.04 eV above the valence-band top and 3.40 eV below the conduction-band bottom. It takes more than one electron at once (negative U), and there the charge +4 lies 0.28 eV higher. (+3/+1) lies 2.81 eV above the valence-band top and 2.64 eV below the conduction-band bottom. It takes more than one electron at once, but there the charge +2 lies 0.03 eV higher, so near that a negative U isn't shown. (+1/−1) lies 3.55 eV above the valence-band top and 1.90 eV below the conduction-band bottom. It takes more than one electron at once (negative U), and there the charge 0 lies 0.15 eV higher.", "At a charge of −1, it has 3 Zr at 2.44 to 2.82 Å, 1 Hf at 2.46 Å and 7 O at 2.73 to 2.95 Å, where O had 1 Hf at 2.05 Å, 2 Zr at 2.05 to 2.14 Å and 5 O at 2.53 to 2.96 Å, and lies 1.0 Å off the site. At a charge of +1, it has 1 O at 1.98 Å, where O had 1 Hf at 2.05 Å and 2 Zr at 2.05 to 2.14 Å (of which 1 Hf is now 2.60 Å away and 2 Zr are now 2.51 to 3.26 Å away), and lies 1.4 Å off the site.", "At a charge of −3 it can rearrange, but the best such structure that was found misses being stable by 0.08 eV where it comes nearest: it has 3 Hf at 2.46 to 3.00 Å, 2 Zr at 2.57 to 2.80 Å and 5 O at 2.64 to 2.93 Å, where O had 1 Hf at 2.05 Å, 2 Zr at 2.05 to 2.14 Å and 2 O at 2.79 to 2.84 Å, and lies 1.4 Å off the site, and one O atom has moved 0.9 Å away from the defect's site.", "The defect's own relaxation in HSE06 gained 0.06 eV at +7, 0.08 eV at +6, 0.06 eV at +5, 0.04 eV at +4, 0.04 eV at +3, 0.04 eV at +2, 0.04 eV at +1, 0.03 eV at 0, 0.03 eV at −1, 0.02 eV at −2 and 0.02 eV at −3.", "The following capture's numbers are only for information, and aren't settled, since one of its two states isn't counted as stable. At a charge of −1 the defect can capture a hole from the valence-band top, which frees 3.40 eV. The atoms then move, by 2.5 amu^½ Å in mass-weighted distance, and give 0.97 eV to phonons, so the emission peaks at 2.43 eV. Of that relaxation, 0.32 eV is the correction for the cell's size, mostly for the ions' polarisation beyond it. The motion and its forces are only those within the cell. By the forces that set off that motion, the phonons' mean energy is 56 meV, and so the Huang–Rhys factor is 17. That makes the band 0.55 eV wide at half its height in the cold, and 0.62 eV at 300 K. The two states' parabolas cross 1.5 eV up, which is the classical barrier to capture without light. Any error in HSE06's gap passes into these energies. This capture is at the level (0/−1), 3.40 eV above the valence-band top and 2.05 eV below the conduction-band bottom. That isn't among the levels above, since the state at a charge of 0 misses being stable by 0.15 eV where it comes nearest. In that state, with one unpaired electron and 49% of the atoms' spin on one As, it has 3 Zr at 2.46 to 2.81 Å, 1 Hf at 2.51 Å and 7 O at 2.58 to 2.99 Å, where O had 1 Hf at 2.05 Å, 2 Zr at 2.05 to 2.14 Å and 4 O at 2.53 to 2.96 Å, and lies 1.0 Å off the site.", "At a charge of +7 the correction for the cell's size is 3.9 eV. It takes the charge as a point, and hasn't been tested here at so high a charge, so what rests on that state is less sure than usual.", "HSE06 often makes so wide a gap too narrow, by a few tenths of an eV or, in the widest, by over 2 eV, so levels may lie further from one edge or both than is given, and one just inside the true gap may be missed.", "At a charge of +5 and +7 it has moved so far that it is really an interstitial beside a vacancy."], "on DD-RSH-CAM": ["Our DFT code then relaxed the perfect cell and eleven of the defect's structures in DD-RSH-CAM, on the same lattice. The perfect cell's atoms moved by up to 0.06 Å, which gained 0.20 eV, and the defect's structures were given the same moves beforehand. The valence-band top and the gap of 6.53 eV are DD-RSH-CAM's by our DFT code for the crystal's own cell, whose atoms were relaxed likewise, but on a k-mesh and with its symmetry kept. That widened the gap by 0.14 eV. DD-RSH-CAM's share of exact exchange falls from 100% at short range to 21% at long range, which is the inverse of the crystal's electronic permittivity, and is half way between at 0.3 Å. Where a band edge is made of d levels whose shell isn't full, DD-RSH-CAM's gap can be far too wide: by 1 to 3 eV in the monoxides from MnO to NiO (Liu et al., 2020, J. Phys.: Condens. Matter 32, 015502). In our tests it is 0.7 eV too wide in TiO₂, whose shell is empty, and in LiCoO₂, whose cobalt has no moment, it is 6.5 eV where HSE06 gives 4.2.", "At each structure's end our DFT code searched for a lower electronic state, with the net spin free. The atoms were held in that search, so it can miss a state that is lower only once they have moved. For the states that count it found none more than 0.03 eV lower.", "With r²SCAN, VASP also relaxed the states that are stable or nearly so in a larger supercell, of 144 atoms whose images lie 12.4 Å apart, and corrected them likewise. That changed their energies by +0.41 eV at +7, +0.44 eV at +6, +0.22 eV at +5, +0.27 eV at +4, +0.20 eV at +3, +0.11 eV at +2, +0.05 eV at +1, 0.00 eV at 0, +0.01 eV at −1, +0.29 eV at −2 and +0.23 eV at −3. DD-RSH-CAM wasn't run in that cell, and its energies at those charges are given the same changes. Any other charge takes the change of the nearest one that was repeated.", "As the Fermi level rises through the gap, the defect's charge goes from +7 to +5, then +3, then +1, then −1, then −3. (+7/+5) lies 2.04 eV above the valence-band top and 4.49 eV below the conduction-band bottom. It takes more than one electron at once (negative U), and there the charge +6 lies 1.06 eV higher. (+5/+3) lies 2.78 eV above the valence-band top and 3.74 eV below the conduction-band bottom. It takes more than one electron at once (negative U), and there the charge +4 lies 0.34 eV higher. (+3/+1) lies 3.55 eV above the valence-band top and 2.98 eV below the conduction-band bottom. It takes more than one electron at once, but there the charge +2 lies 0.05 eV higher, so near that a negative U isn't shown. (+1/−1) lies 4.26 eV above the valence-band top and 2.26 eV below the conduction-band bottom. It takes more than one electron at once (negative U), and there the charge 0 lies 0.19 eV higher. (−1/−3) lies 6.18 eV above the valence-band top and 0.35 eV below the conduction-band bottom. It takes more than one electron at once (negative U), and there the charge −2 lies 0.11 eV higher.", "That puts (+7/+5) 4.43 eV, (+5/+3) 3.49 eV, (+3/+2) 2.69 eV, (+2/+1) 2.65 eV and (+1/−1) 1.96 eV below HSE06's conduction-band bottom.", "At a charge of −1, it has 1 Hf at 2.47 Å, 3 Zr at 2.47 to 2.80 Å and 7 O at 2.73 to 2.95 Å, where O had 1 Hf at 2.05 Å, 2 Zr at 2.05 to 2.13 Å and 5 O at 2.53 to 2.99 Å, and lies 1.0 Å off the site. At a charge of +1, it has 1 O at 1.93 Å, where O had 1 Hf at 2.05 Å and 2 Zr at 2.05 to 2.13 Å (of which 1 Hf is now 2.60 Å away and 2 Zr are now 2.52 to 3.29 Å away), and lies 1.4 Å off the site. At a charge of −3, it has 2 Hf at 2.47 to 2.70 Å, 2 Zr at 2.58 to 2.79 Å and 5 O at 2.66 to 2.91 Å, where O had 1 Hf at 2.05 Å, 2 Zr at 2.05 to 2.13 Å and 2 O at 2.77 to 2.86 Å, and lies 1.3 Å off the site, and one O atom has moved 0.9 Å away from the defect's site.", "The defect's own relaxation in DD-RSH-CAM gained 0.33 eV at +7, 0.41 eV at +6, 0.27 eV at +5, 0.13 eV at +4, 0.13 eV at +3, 0.13 eV at +2, 0.13 eV at +1, 0.09 eV at 0, 0.09 eV at −1, 0.07 eV at −2 and 0.07 eV at −3.", "The following capture's numbers are only for information, and aren't settled, since one of its two states isn't counted as stable. At a charge of −1 the defect can capture a hole from the valence-band top, which frees 4.08 eV. The atoms then move, by 2.6 amu^½ Å in mass-weighted distance, and give 0.96 eV to phonons, so the emission peaks at 3.12 eV. Of that relaxation, 0.33 eV is the correction for the cell's size, mostly for the ions' polarisation beyond it. The motion and its forces are only those within the cell. By the forces that set off that motion, the phonons' mean energy is 57 meV, and so the Huang–Rhys factor is 17. That makes the band 0.55 eV wide at half its height in the cold, and 0.61 eV at 300 K. The two states' parabolas cross 2.5 eV up, which is the classical barrier to capture without light. Any error in DD-RSH-CAM's gap passes into these energies. This capture is at the level (0/−1), 4.08 eV above the valence-band top and 2.45 eV below the conduction-band bottom. That isn't among the levels above, since the state at a charge of 0 misses being stable by 0.19 eV where it comes nearest. In that state, with one unpaired electron and 49% of the atoms' spin on one As, it has 3 Zr at 2.48 to 2.83 Å, 1 Hf at 2.53 Å and 8 O at 2.58 to 3.03 Å, where O had 1 Hf at 2.05 Å, 2 Zr at 2.05 to 2.13 Å and 4 O at 2.53 to 2.95 Å, and lies 1.1 Å off the site.", "At a charge of +7 the correction for the cell's size is 3.9 eV. It takes the charge as a point, and hasn't been tested here at so high a charge, so what rests on that state is less sure than usual.", "In the study in r²SCAN, the last electron at a charge of −3 is bound hardly more deeply, if at all, than one that traps itself in the perfect crystal, which gains 0.17 eV with its self-interaction avoided. So it may belong or pass to the host, and that charge may not be stable.", "At a charge of +5 it has moved so far that it is really an interstitial beside a vacancy."]}, "run_times": ["HSE06 single point, with a search for lower states, in our DFT code, 2 runs (72 atoms): 518 to 659 s each on 8 vCPUs (AMD EPYC, Intel Xeon).", "HSE06 relaxation, with a search for lower states, in our DFT code, 12 runs (72 atoms): 307 to 4,842 s each on 8 vCPUs (AMD EPYC, Intel Xeon).", "HSE06 band edges of the host in our DFT code (12 atoms): 26 s on 16 vCPUs (AMD EPYC).", "HSE06 relaxation of the host's own cell in our DFT code (12 atoms): 180 s on 8 vCPUs (Intel Xeon).", "HSE06 band edges of the host in our DFT code (12 atoms): 40 s on 8 vCPUs (AMD EPYC).", "DD-RSH-CAM single point, with a search for lower states, in our DFT code, 2 runs (72 atoms): 738 to 1,632 s each on 8 vCPUs (AMD EPYC, Intel Xeon).", "DD-RSH-CAM relaxation, with a search for lower states, in our DFT code, 12 runs (72 atoms): 609 to 4,310 s each on 8 vCPUs (AMD EPYC, Intel Xeon).", "DD-RSH-CAM band edges of the host in our DFT code (12 atoms): 32 s on 16 vCPUs (AMD EPYC).", "DD-RSH-CAM relaxation of the host's own cell in our DFT code (12 atoms): 278 s on 8 vCPUs (Intel Xeon).", "DD-RSH-CAM band edges of the host in our DFT code (12 atoms): 132 s on 8 vCPUs (AMD EPYC).", "HSE06 single point of a reference in our DFT code, 2 runs (2 atoms): 10 to 57 s each on 8 vCPUs (AMD EPYC).", "r²SCAN single point, with a search for lower states, in our DFT code, 7 runs (72 atoms): 38 to 203 s each on 8 vCPUs (AMD EPYC, Intel Xeon).", "r²SCAN single point of a reference in our DFT code, 2 runs (2 atoms): 6 to 9 s each on 8 vCPUs (AMD EPYC).", "G₀W₀ of the host in our DFT code (12 atoms): 14 s on 16 vCPUs (AMD EPYC).", "G₀W₀ of a doped supercell in our DFT code, 4 runs (72 atoms): 68 to 175 s each on 16 vCPUs (AMD EPYC, Intel Xeon)."]}